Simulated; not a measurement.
{"formula": "NiTe4O12", "space_group": "P1", "property": "surface energy and band edges", "of": {"face": "(0 1 1)", "terminations": ["Te, with 2 O at 0.80 Å beneath it as cut", "Te, with 2 O at 1.06 Å beneath it as cut"]}, "method": {"name": "r²SCAN+U (U = 2.4 eV on Ni) on a slab, with HSE06 for the band edges that are marked so", "program": "dft"}, "notes": ["The cut breaks 13.4 Te–O (1.95 to 2.38 Å) bonds per nm², for the two new faces together.", "The slab's two sides differ, so its energy and stress are their means, and any pair of numbers is in the order of the terminations.", "With a U, the d or f electrons at a face may have several states, and no other was sought.", "The slab is bare and stoichiometric. A learned potential (PET-OMat) chose its cut and starting positions, from which r²SCAN+U relaxed it, with its middle held.", "The values leave out spin–orbit coupling.", "The remaining notes are on the crystal's structure and ground state.", "In our tests on oxides of divalent Mn or Ni, the gap in r²SCAN with a U was mostly too narrow, by up to 1.8 eV.", "r²SCAN+U can choose the wrong magnetic order, or give one to a crystal that really has none."], "caution": "Some of these results are doubtful; see the notes after them.", "values": {"mean_surface_energy_J_per_m2": null, "ionisation_energy_eV": null, "electron_affinity_eV": null}, "structure": {"cell": {"a": 5.043, "b": 5.523, "c": 7.533, "alpha": 84.01, "beta": 89.8, "gamma": 89.4}, "sites": [["Ni", "1a", -0.0008, 0.0019, 0.0007], ["Te", "1a", 0.0099, 0.3954, 0.6948], ["Te", "1a", 0.0235, 0.4051, 0.2242], ["Te", "1a", 0.4992, 0.8822, 0.6976], ["Te", "1a", 0.5105, 0.8741, 0.2154], ["O", "1a", 0.1258, 0.3436, 0.9294], ["O", "1a", 0.1802, 0.0167, 0.2432], ["O", "1a", 0.2054, 0.6895, 0.6274], ["O", "1a", 0.3004, 0.1798, 0.6201], ["O", "1a", 0.3651, 0.5568, 0.2704], ["O", "1a", 0.3626, 0.8589, 0.942], ["O", "1a", 0.6372, 0.8965, 0.4552], ["O", "1a", 0.686, 0.1556, 0.1241], ["O", "1a", 0.7066, 0.5879, 0.767], ["O", "1a", 0.806, 0.0743, 0.7616], ["O", "1a", 0.8228, 0.7072, 0.1313], ["O", "1a", 0.8693, 0.41, 0.4631]], "relaxed_in": "r²SCAN+U (U = 2.4 eV on Ni)", "starting_structure": "a calculated one from the Alexandria database", "slab": {"atoms": 85, "thickness_A": 23.3, "surface_cell": {"a": 5.04, "b": 8.86, "gamma": 89.8}}}, "ground_state": {"method": "r²SCAN+U", "program": "dft", "energy_above_hull_meV_per_atom": 108, "magnetic_order": "ferromagnetic", "kind_of_order_is_decided_in_this_method": false}, "notes_on_the_results": {"notes": ["The slab, or the cell that it's set against, may not have kept the crystal's state of spins and orbitals, since the slab has under a quarter of that cell's gap. So its figures are unreliable, and none is given as a value.", "The remaining notes are on the crystal's structure and ground state.", "The magnetic order is undecided, since the lowest states are too close to rank with confidence."], "on_the_method": {"known_error": "None applies, since it gives no value."}}, "run_times": {"this_property": ["The learned potential PET-OMat, first guess at the structure, which DFT may not use (17 atoms): 10 s on 4 vCPUs (Intel Xeon).", "The learned potential PET-OMat, screening and relaxations of candidate slabs, 7 runs: from 71 s (at most 96 atoms, 1 face) to 5.3 min (at most 96 atoms, 13 faces) on 16 vCPUs, summing to 17 min.", "r²SCAN+U single point, 39 runs (spin-polarised): from 15 s (17 atoms, 144 k-points) to 57 min (102 atoms, 56 k-points, cell with vacuum) on 16 vCPUs, summing to 7.2 h.", "r²SCAN+U relaxation in a fixed cell, 6 runs (spin-polarised, cell with vacuum): from 2.6 min (51 atoms, 15 k-points, 7 steps) to 22 min (102 atoms, 25 k-points, 5 steps) on 16 vCPUs, summing to 66 min.", "r²SCAN+U single point with band energies, 3 runs (spin-polarised): from 44 s (17 atoms, 96 k-points, bands at 1 k-point) to 20 min (85 atoms, 77 k-points, bands at 29 k-points, cell with vacuum) on 16 vCPUs, summing to 30 min.", "r²SCAN+U single point with band energies (17 atoms, 32 k-points, bands at 1 k-point, spin-polarised): 49 s on 4 vCPUs (Intel Xeon).", "HSE06 single point (17 atoms, 32 k-points, spin-polarised): 51 s on 16 vCPUs (AMD EPYC).", "HSE06 single point, 2 runs (spin-polarised, cell with vacuum): 6.3 min (68 atoms, 9 k-points) and 17 min (51 atoms, 12 k-points) on 16 vCPUs.", "Together these used 153 vCPU-hours.", "These runs were for 10 cuts of its faces together."]}}